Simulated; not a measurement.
{"formula": "Y2Pt3GeSi4", "space_group": "P-4m2", "property": "relaxed structure and formation energy", "method": {"name": "r²SCAN", "program": "dft", "known_error": "On alloys and other crystals with few anions or none in our tests, it missed measured formation enthalpies by 0.05 eV per atom and volumes by 1.5% on average. Its competing phases and elements may have used any of our builds. Put on one zero, their energies agreed within 0.13 meV per atom in nine of ten, but about one magnetic run in fifty ended in another state."}, "notes": ["A learned potential took the relaxation's first steps, and DFT finished it. No distortion of lower symmetry was looked for, except any that an order of spins or orbitals brings, so the crystal may be unstable against one.", "The values with spin–orbit coupling rest on a further run, with no atom moved. All the others leave it out.", "The hull is built from a list of measured and predicted phases of these elements, in the same method. Most of those were relaxed by a learned potential and then loosely by DFT, which in a few left the potential's cell as it was.", "In our tests the cohesive energies of 22 transition metals missed by 0.4 eV per atom on average, and a compound carries its elements' errors in proportion.", "The states at the Fermi level are averaged over about 0.1 eV.", "A label such as Pt1 counts that element's sites, in the structure's order.", "The formation energy is relative to hcp Y (ferromagnetic in r²SCAN, unlike the real metal; the moments lower that metal by about 40 meV per Y atom), fcc Pt, diamond Ge and diamond Si.", "Our list of phases has no other structure of this formula, so none was compared."], "structure": {"cell": {"a": 4.226, "c": 9.751}, "sites": [["Y", "2g", 0, 0.5, 0.2537], ["Pt", "1a", 0, 0, 0], ["Pt", "2g", 0, 0.5, 0.6221], ["Ge", "1b", 0.5, 0.5, 0], ["Si", "1c", 0.5, 0.5, 0.5], ["Si", "1d", 0, 0, 0.5], ["Si", "2g", 0, 0.5, 0.8631]], "relaxed_in": "r²SCAN", "before_relaxation": {"source": "a calculated one from the Alexandria database", "space_group": "P-4m2", "cell": {"a": 4.256, "c": 9.792}, "sites": [["Y", "2g", 0, 0.5, 0.2544], ["Pt", "1a", 0, 0, 0], ["Pt", "2g", 0, 0.5, 0.6212], ["Ge", "1b", 0.5, 0.5, 0], ["Si", "1c", 0.5, 0.5, 0.5], ["Si", "1d", 0, 0, 0.5], ["Si", "2g", 0, 0.5, 0.8621]]}}, "values": {"formation_energy_eV_per_atom": -0.957, "energy_above_hull_meV_per_atom": 49, "cohesive_energy_eV_per_atom": 5.74, "band_gap_eV": 0.0, "states_at_fermi_level_per_eV_per_atom": 0.28, "unenhanced_sommerfeld_coefficient_mJ_per_K2_per_mol_of_atoms": 0.66, "density_g_per_cm3": 9.04, "volume_Å3_per_atom": 17.41, "magnetic_order": "none", "formation_energy_with_spin_orbit_eV_per_atom": -0.952, "band_gap_with_spin_orbit_eV": 0.0, "states_at_fermi_level_with_spin_orbit_per_eV_per_atom": 0.27, "dimensions_of_bonding": 3, "is_polar": false, "nearest_neighbours_Å": {"Pt–Si": 2.35, "Ge–Si": 2.5, "Y–Si": 3.2}, "neighbours": {"Y": "8 Si at 3.20 Å, 6 Pt (4 at 3.22 and 2 at 3.25 Å) and 2 Ge at 3.25 Å [1 more Si at 3.81 Å]", "Pt1": "4 Si at 2.50 Å, 4 Ge at 2.99 Å and 4 Y at 3.25 Å", "Pt2": "5 Si (1 at 2.35 and 4 at 2.43 Å) and 4 Y at 3.22 Å", "Ge": "4 Si at 2.50 Å, 4 Pt at 2.99 Å and 4 Y at 3.25 Å", "Si1 and Si2": "4 Pt at 2.43 Å, 4 Si at 2.99 Å and 4 Y at 3.20 Å", "Si3": "3 Pt (1 at 2.35 and 2 at 2.50 Å), 2 Ge at 2.50 Å and 4 Y at 3.20 Å [1 more Y at 3.81 Å]"}, "shortest_distances_of_other_pairs_Å": {"Pt–Pt": 3.82}, "lowest_mixture_of_other_formulas": [{"formula": "Y3Pt4Si6", "space_group": "P2_1/m", "share_of_atoms": 0.65, "formation_energy_eV_per_atom": -1.1, "structure_is_by_analogy": true}, {"formula": "YPt2Si2", "space_group": "P4/nmm", "share_of_atoms": 0.25, "formation_energy_eV_per_atom": -1.167, "structure_is_from": "the Materials Project"}, {"formula": "Ge", "share_of_atoms": 0.1}], "energy_above_that_mixture_meV_per_atom": 49}, "notes_on_the_results": {"notes": ["No lower state came from starting with parallel spins."]}, "run_times": {"relaxation_and_ground_state": ["The learned potential PET-MAD, first guess at the structure, which DFT may not use (10 atoms): 12 s on 4 vCPUs (Intel Xeon).", "r²SCAN single point, 5 runs (10 atoms): from 13 s (196 k-points, light settings) to 23 s (576 k-points) on 4 vCPUs (AMD EPYC), summing to 83 s.", "r²SCAN relaxation, 2 runs (10 atoms, 5 steps): 9 s (256 k-points) and 14 s (576 k-points) on 16 vCPUs (AMD EPYC).", "r²SCAN single point with band energies (10 atoms, 256 k-points, bands at 144 k-points): 13 s on 16 vCPUs (AMD EPYC).", "r²SCAN single point with density of states (10 atoms, 147 k-points, 1,176-point k-mesh for the density of states): 15 s on 4 vCPUs (AMD EPYC).", "r²SCAN+SOC single point with density of states (10 atoms, 147 k-points, 1,176-point k-mesh for the density of states): 24 s on 16 vCPUs (AMD EPYC).", "Together these used 23 vCPU-minutes."]}}